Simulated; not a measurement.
{"formula": "CuGe2Te4", "space_group": "P-42m", "property": "orbital make-up of the electronic states", "method": {"name": "r²SCAN+rVV10, with Löwdin's projections of the states", "program": "our DFT code", "known_error": "In our tests on 61 crystals, our DFT code and VASP agreed within 0.05 eV on a centre and 1 point on a share nine times in ten, but another choice of orbitals often changes a share by 10 to 60% of itself, and typically moves a centre by 0.1 eV, or by 0.3 for an early metal's d and 0.7 for a metal's p."}, "notes": ["Our DFT code projects the states on free atoms' orbitals, made orthogonal by Löwdin's method, and our own script averages over energy, so counts and shares are approximate.", "A shell's centre is the mean energy of the middle 80% of its filled states, over all its element's atoms, and its marks are the means around their 10% and 90% points. Its count includes its share of the bonds, so a formally empty shell has one too.", "Energies are from the Fermi level, and states are counted down to −12 eV, or −17 for Ge 4s, Ge 4p, Te 5s and Te 5p. A shell may have gaps between its marks, so its centre is a mean and needn't be a level. Weight in a distant band can pull a mark far out, and the centre too.", "Densities of states are of both spins, and are converged to about 5%, except beside narrow peaks and in dips. Those at the Fermi level are averaged over about 0.1 eV, so beside a steep edge they take in its tail.", "The rest of the states lies in shells that aren't named, such as most elements' outer s, or in no orbital, as between the atoms. Most metals' empty p shells aren't projected on, so their neighbours' counts and shares take in part of that weight.", "These states are calculated without spin–orbit coupling, which would split Te 5p."], "structure": {"cell": {"a": 5.898, "c": 5.912}, "sites": [["Cu", "1a", 0, 0, 0], ["Ge", "2f", 0.5, 0, 0.5], ["Te", "4n", 0.2644, 0.2644, 0.2129]], "relaxed_in": "r²SCAN+rVV10", "starting_structure": "a calculated one from the Alexandria database"}, "values": {"filled_shells": {"Cu 3d": {"electrons_per_atom": 9.8, "centre_eV": -2.96, "lower_mark_eV": -4.0, "upper_mark_eV": -1.6}, "Ge 4s": {"electrons_per_atom": 1.6, "centre_eV": -9.22, "lower_mark_eV": -13.1, "upper_mark_eV": -3.4}, "Ge 4p": {"electrons_per_atom": 2.4, "centre_eV": null, "lower_mark_eV": null, "upper_mark_eV": -2.1}, "Te 5s": {"electrons_per_atom": 1.8, "centre_eV": -11.89, "lower_mark_eV": -13.2, "upper_mark_eV": -6.5}, "Te 5p": {"electrons_per_atom": 4.2, "centre_eV": -3.47, "lower_mark_eV": -6.5, "upper_mark_eV": -1.2}}, "states_at_the_fermi_level_per_eV_per_atom": 0.41, "mean_states_per_eV_per_atom_in_ranges_from_the_fermi_level": {"−1.5 to 0 eV": 0.39, "−0.3 to 0 eV": 0.31, "0 to 0.3 eV": 0.52, "0 to 1.5 eV": 0.33}, "shares_at_the_fermi_level_percent": {"Te 5p": 57, "Ge 4s": 19, "Ge 4p": 12, "Cu 3d": 5, "Te 5s": 4, "the rest": 4}, "states_at_the_fermi_level_per_eV_per_atom_of_its_element": {"Cu 3d": 0.13, "Ge 4s": 0.27, "Ge 4p": 0.17, "Te 5s": 0.026, "Te 5p": 0.41}}, "ground_state": {"method": "r²SCAN+rVV10", "program": "our DFT code", "energy_above_hull_meV_per_atom": 63, "magnetic_order": "none"}, "notes_on_the_results": {"notes": ["Part of Ge 4p lies far down, among the s bands, which pull its lower mark down to −11.9 eV, and can pull its centre too, which comes out at −4.86 eV, so neither is given as a value.", "Within 1.5 eV of the Fermi level the density of states, per eV and atom and averaged over about 0.1 eV, is highest (0.77) at −1.30 eV. Within 1.5 eV of the Fermi level it is lowest (0.077) at −0.65 eV."]}, "run_times": {"this_property": ["Our DFT code, r²SCAN+rVV10 single point with density of states (7 atoms, 6×6×6 k-mesh, 11×11×11 k-mesh for the density of states): 23 s on 16 vCPUs (AMD EPYC)."]}}